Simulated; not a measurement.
{"formula": "AlTaO4", "space_group": "C2/m", "property": "point defect", "of": {"defect": "interstitial Al"}, "method": {"name": "HSE06 supercell at one k-point, with the atoms held where r²SCAN left them after a search in PBEsol, and corrected for its size", "program": "VASP 6.6.1, with our DFT code for the band gap and the permittivities, and pydefect 0.10.1 for the correction", "known_error": "This sort of defect wasn't checked systematically, but donors' levels deeper than 0.1 eV were 0.3 eV from measured ones on average, and anion vacancies' 0.5 eV."}, "notes": ["Charges from +3 to −1 were calculated, in a supercell of 96 atoms whose images lie 9.9 Å apart. There, at one mean-value k-point, away from Γ, VASP relaxed nine defect structures with PBEsol, and then, with r²SCAN, the best at each charge that the defect held. A relaxation stops, often at its first step in the second functional, once it is predicted to gain under 4 meV more in the first or 8 meV in the second, and that gain is counted. One that runs out of steps may have up to 50 meV left. The size correction (after Kumagai and Oba) uses a static permittivity of 9.0 to 13.3 by axis.", "Each charge's spin was chosen in PBEsol, at a k-point that splits degenerate levels, so a higher one may be the true one. Only its likeliest places were calculated, so a lower one may have been missed. Only the nearest neighbours are listed, so longer bonds may be left out.", "In such a compound of Ta, HSE06's gap may be too wide as well as too narrow, and the levels' depths err with it.", "The remaining notes are on the crystal's structure and ground state.", "A real form can lie above another if it is made at high pressure or temperature. DFT can also misrank two forms, as r²SCAN puts rutile above anatase, and hcp Co above bcc.", "In a wide-gap oxide of Ti, V, Nb, Ta, Mo or W, the gap in r²SCAN is typically 0 to 15% below the measured edge of absorption, by our tests."], "structure": {"cell": {"a": 12.131, "b": 3.779, "c": 6.457, "beta": 107.69}, "sites": [["Al", "4i", 0.2009, 0, 0.3208], ["Ta", "4i", 0.1057, 0, 0.7334], ["O", "4i", 0.0576, 0, 0.3646], ["O", "4i", 0.1413, 0, 0.026], ["O", "4i", 0.2623, 0, 0.642], ["O", "4i", 0.3585, 0, 0.2974]], "relaxed_in": "r²SCAN", "starting_structure": "a measured one from the Crystallography Open Database"}, "values": {"host_band_gap_eV": 5.74, "stable_charges": [3, 2, 1, -1], "transition_levels": [{"charges": "+3/+2", "above_valence_band_eV": 3.17, "below_conduction_band_eV": 2.57}, {"charges": "+2/+1", "above_valence_band_eV": 3.87, "below_conduction_band_eV": 1.87}, {"charges": "+1/-1", "above_valence_band_eV": 5.15, "below_conduction_band_eV": 0.59}]}, "ground_state": {"method": "r²SCAN", "program": "our DFT code", "energy_above_hull_meV_per_atom": 7, "magnetic_order": "none"}, "notes_on_the_results": {"notes": ["VASP then ran HSE06 on five of the defect's structures and on the perfect cell, with the atoms held. Those are the states that were stable in r²SCAN or might become so, and the hybrid hasn't tested any other charge. The valence-band top is the perfect cell's highest level, moved by r²SCAN's step from its k-point to the true top, and the gap of 5.7 eV is HSE06's by our DFT code. These values leave out spin–orbit coupling, which hardly changes the ground state's gap.", "As the Fermi level rises through the gap, the defect's charge goes from +3 to +2, then +1, then −1. (+3/+2) lies 3.17 eV above the valence-band top and 2.57 eV below the conduction-band bottom. (+2/+1) lies 3.87 eV above the valence-band top and 1.87 eV below the conduction-band bottom. (+1/−1) lies 5.15 eV above the valence-band top and 0.59 eV below the conduction-band bottom. It takes more than one electron at once (negative U), and there the charge 0 lies 0.22 eV higher.", "Counting from the valence-band top, the study from r²SCAN's energies, in the same gap, has (+3/+2) at 3.15 eV; (+2/+1) at 3.89 eV; (+1/−1) at 5.12 eV.", "At a charge of +3, it has 4 O at 1.91 Å. At a charge of +2, with one unpaired electron and 46% of the atoms' spin on one Al, it has 3 O at 1.85 to 1.88 Å. At a charge of +1, it has 3 O at 1.90 to 1.95 Å. At a charge of −1, it has 2 O at 2.01 Å.", "The remaining notes are on the crystal's structure and ground state.", "The crystal lies 7 meV per atom above another structure of this formula, a measured one (COD 9004254) in space group Pbcn."]}, "run_times": {"this_property": ["Our DFT code, r²SCAN single point (12 atoms, 72 k-points): 5 s on 4 vCPUs (Intel Xeon Platinum 8375C).", "Our DFT code, HSE06 single point with band energies (12 atoms, 36 k-points, bands at 7 k-points): 35 s on 16 vCPUs (AMD EPYC).", "Our DFT code, r²SCAN single point with band energies (12 atoms, 128 k-points, bands at 4 k-points): 8 s on 4 vCPUs (AMD EPYC).", "Our DFT code, r²SCAN DFPT Γ-point phonons, permittivity and Born charges with their ground state (12 atoms, 72 k-points, further k-points of its own for the field's response): 15 s on 16 vCPUs (AMD EPYC).", "pydefect, finite-size charge corrections, 15 runs: 2 to 4 s each on 4 vCPUs (AMD EPYC), summing to 41 s.", "Its runs, timed or not, include those on the perfect crystal, and the semilocal search for the defect's structures."]}}